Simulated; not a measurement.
{"formula": "GaSeBr", "space_group": "Pmn2_1", "property": "orbital make-up of the electronic states", "method": {"name": "r²SCAN+rVV10, with Löwdin's projections of the states", "program": "our DFT code", "known_error": "In our tests on 61 crystals, our DFT code and VASP agreed within 0.05 eV on a centre and 1 point on a share nine times in ten, but another choice of orbitals often changes a share by 10 to 60% of itself, and typically moves a centre by 0.1 eV, or by 0.3 for an early metal's d and 0.7 for a metal's p."}, "notes": ["Our DFT code projects the states on free atoms' orbitals, made orthogonal by Löwdin's method, and our own script averages over energy, so counts and shares are approximate.", "A shell's centre is the mean energy of the middle 80% of its filled states, over all its element's atoms, and its marks are the means around their 10% and 90% points. Its count includes its share of the bonds, so a formally empty shell has one too.", "Energies are from the valence-band top, and states are counted down to −17 eV. A shell may have gaps between its marks, so its centre is a mean and needn't be a level. Weight in a distant band can pull a mark far out, and the centre too.", "The shares of the highest filled and the lowest empty state are means over any states that are degenerate with them. Those within 0.3 eV can differ, since a flatter band nearby can outweigh that state.", "The rest of the states lies in shells that aren't named, such as most elements' outer s, or in no orbital, as between the atoms.", "These states are calculated without spin–orbit coupling, which would split Br 4p and Se 4p.", "The remaining notes are on the crystal's structure and ground state.", "The gap in r²SCAN+rVV10 is typically 20 to 30% too narrow, by our tests."], "values": {"filled_shells": {"Ga 4s": {"electrons_per_atom": 1.0, "centre_eV": -6.92, "lower_mark_eV": -13.7, "upper_mark_eV": -4.3}, "Ga 4p": {"electrons_per_atom": 1.7, "centre_eV": null, "lower_mark_eV": null, "upper_mark_eV": -1.6}, "Se 4p": {"electrons_per_atom": 4.3, "centre_eV": -2.48, "lower_mark_eV": null, "upper_mark_eV": -0.6}, "Br 4p": {"electrons_per_atom": 5.3, "centre_eV": -1.54, "lower_mark_eV": -3.8, "upper_mark_eV": -0.4}}, "shares_within_0.3_eV_of_the_valence_band_top_percent": {"Br 4p": 76, "Se 4p": 22, "Ga 4p": 1, "the rest": 1}, "shares_within_0.3_eV_of_the_conduction_band_bottom_percent": {"Ga 4s": 45, "Se 4p": 26, "Br 4p": 10, "Ga 4p": 6, "the rest": 14}, "shares_of_the_highest_filled_state_percent": {"Br 4p": 78, "Se 4p": 21, "the rest": 1}, "shares_of_the_lowest_empty_state_percent": {"Ga 4s": 47, "Se 4p": 26, "Br 4p": 8, "Ga 4p": 4, "the rest": 15}}, "structure": {"cell": {"a": 3.826, "b": 7.791, "c": 5.504}, "sites": [["Ga", "2a", 0, 0.1212, 0], ["Se", "2a", 0, 0.8537, 0.2255], ["Br", "2a", 0, 0.3641, 0.2357]], "relaxed_in": "r²SCAN+rVV10", "starting_structure": "a calculated one from the Alexandria database"}, "ground_state": {"method": "r²SCAN+rVV10", "program": "our DFT code", "energy_above_hull_meV_per_atom": 0, "magnetic_order": "none"}, "notes_on_the_results": {"notes": ["Part of Ga 4p lies far down, among the s bands, which pull its lower mark down to −13.6 eV, and can pull its centre too, which comes out at −5.46 eV, so neither is given as a value.", "Part of Se 4p lies far down, among the s bands, which pull its lower mark down to −5.8 eV, so that isn't given as a value."]}, "run_times": {"this_property": ["Our DFT code, r²SCAN+rVV10 single point with density of states (6 atoms, 140 k-points, 1,050-point k-mesh for the density of states): 18 s on 16 vCPUs (Intel Xeon)."]}}